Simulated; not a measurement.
{"formula": "Na2Se3", "space_group": "Pnma", "property": "point defect", "of": {"defect": "Br on Se's site", "site": ["Se", "4c", 0.0204, 0.25, 0.647]}, "method": {"name": "HSE06 supercell at one k-point, with the atoms held where r²SCAN left them after a search in PBEsol, and corrected for its size", "program": "VASP 6.6.1, with our DFT code for the band gap and the permittivities, and pydefect 0.10.1 for the correction"}, "notes": ["Only the nearest neighbours are listed, so longer bonds may be left out."], "caution": "The crystal's structure or ground state is in some doubt; see the notes after the results.", "values": {"host_band_gap_eV": 1.4, "stable_charges": [1, -1], "further_charges_may_be_stable": true, "transition_levels": [{"charges": "+1/-1", "above_valence_band_eV": 0.53, "below_conduction_band_eV": 0.87}]}, "structure": {"cell": {"a": 14.012, "b": 8.409, "c": 4.204}, "sites": [["Na", "8d", 0.1216, 0.0265, 0.2003], ["Se", "4c", 0.0204, 0.25, 0.647], ["Se", "4c", 0.2455, 0.25, 0.843], ["Se", "4c", 0.3813, 0.25, 0.197]], "relaxed_in": "r²SCAN", "starting_structure": "a guess, made by putting other elements into another crystal's structure, and relaxing or resizing it with learned potentials"}, "ground_state": {"method": "r²SCAN", "program": "our DFT code", "energy_above_hull_meV_per_atom": 0, "magnetic_order": "none"}, "notes_on_the_results": {"notes": ["Charges from +1 to −1 were calculated, in a supercell of 80 atoms whose images lie 11.9 Å apart. There, at one mean-value k-point, away from Γ, VASP relaxed 13 defect structures with PBEsol, and then, with r²SCAN, the best at each charge that the defect held. A relaxation stops, often at its first step in the second functional, once it is predicted to gain under 4 meV more in the first or 8 meV in the second, and that gain is counted. One that runs out of steps may have up to 50 meV left. The size correction (after Kumagai and Oba) uses a static permittivity of 6.0 to 18.8 by axis. Of three sites it is on the one that is lowest at a charge of +1, by 0.02 and 0.79 eV in PBEsol. Its other charges were started only there, and on another site its levels may differ.", "VASP then ran HSE06 on four of the defect's structures and on the perfect cell, with the atoms held. Those are the states that were stable in r²SCAN or might become so, and the hybrid hasn't tested any other charge. The valence-band top is the perfect cell's highest level, moved by r²SCAN's step from its k-point to the true top, and the gap of 1.4 eV is HSE06's by our DFT code.", "As the Fermi level rises through the gap, the defect's charge goes from +1 to −1. (+1/−1) lies 0.53 eV above the valence-band top and 0.87 eV below the conduction-band bottom. It takes more than one electron at once, but there the charge 0 lies 0.06 eV higher, so near that a negative U isn't shown.", "Counting from the valence-band top, the study from r²SCAN's energies, in the same gap, has (+1/−1) at 0.45 eV.", "At a charge of +1, it has 6 Na at 3.00 to 3.38 Å and 3 Se at 3.08 to 3.56 Å, where Se had 3 Se at 2.43 to 3.38 Å and 6 Na at 3.01 to 3.31 Å, and one Se atom has moved 0.8 Å away from the defect's site. At a charge of −1, it has 6 Na at 2.96 to 3.30 Å and 2 Se at 3.23 to 3.43 Å, where Se had 3 Se at 2.43 to 3.38 Å and 6 Na at 3.01 to 3.31 Å (of which 1 Se is now 3.73 Å away), and one Se atom has moved 1.4 Å away from the defect's site.", "The remaining notes are on the crystal's structure and ground state.", "Learned potentials relaxed some other structures of this formula and put them higher, and DFT didn't calculate them, so one may still be lower.", "At its size, the gap in r²SCAN is typically 20 to 40% too narrow, by our tests, and can be under half the real one."], "on_the_method": {"known_error": "Twenty donors' levels were 0.13 eV from measured ones on average, but the eight deeper than 0.1 eV were 0.3 off and the worst 1.2."}}, "run_times": {"this_property": ["Our DFT code, r²SCAN single point (20 atoms, 30 k-points): 29 s on 4 vCPUs (Intel Xeon).", "Our DFT code, HSE06 single point with band energies (20 atoms, 32 k-points, bands at 2 k-points): 2.7 min on 32 vCPUs (Intel Xeon).", "Our DFT code, r²SCAN single point with band energies (20 atoms, 42 k-points, bands at 4 k-points): 45 s on 4 vCPUs (Intel Xeon).", "Our DFT code, r²SCAN DFPT Γ-point phonons, permittivity and Born charges with their ground state (20 atoms, 48 k-points, further k-points of its own for the field's response): 3.3 min on 16 vCPUs (Intel Xeon).", "Our DFT code, r²SCAN DFPT Γ-point phonons with their ground state (20 atoms, 180 k-points): 4.6 min on 16 vCPUs (Intel Xeon).", "pydefect, finite-size charge corrections, 30 runs: 2 to 7 s each on 4 vCPUs (AMD EPYC), summing to 1.9 min.", "Its runs, timed or not, include those on the perfect crystal, and the semilocal search for the defect's structures."]}}